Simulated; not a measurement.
{"formula": "YZrIn6", "space_group": "P4/mmm", "property": "relaxed structure and formation energy", "method": {"name": "r²SCAN", "program": "dft", "known_error": "On alloys and other crystals with few anions or none in our tests, it missed measured formation enthalpies by 0.05 eV per atom and volumes by 1.5% on average. Its competing phases and elements may have used one too. Put on one zero, their energies agreed within 0.13 meV per atom in nine of ten, but about one magnetic run in fifty ended in another state."}, "notes": ["A learned potential took the relaxation's first steps, and DFT finished it. No distortion of lower symmetry was looked for, except any that an order of spins or orbitals brings, so the crystal may be unstable against one.", "The hull is built from a list of measured and predicted phases of these elements, in the same method. Most of those were relaxed by a learned potential and then loosely by DFT, which in a few left the potential's cell as it was.", "In our tests the cohesive energies of 22 transition metals missed by 0.4 eV per atom on average, and a compound carries its elements' errors in proportion.", "The states at the Fermi level are averaged over about 0.1 eV.", "A label such as In1 counts that element's sites, in the structure's order.", "The formation energy is relative to hcp Y (ferromagnetic in r²SCAN, unlike the real metal; the moments lower that metal by about 40 meV per Y atom), ω-Zr (lower in r²SCAN than its usual form) and tetragonal In.", "Our list of phases has no other structure of this formula, so none was compared."], "values": {"formation_energy_eV_per_atom": -0.413, "energy_above_hull_meV_per_atom": 19, "cohesive_energy_eV_per_atom": 3.44, "band_gap_eV": 0.0, "states_at_fermi_level_per_eV_per_atom": 0.35, "unenhanced_sommerfeld_coefficient_mJ_per_K2_per_mol_of_atoms": 0.82, "density_g_per_cm3": 7.7, "volume_Å3_per_atom": 23.43, "magnetic_order": "none", "dimensions_of_bonding": 3, "is_polar": false, "nearest_neighbours_Å": {"In–In": 3.17, "Zr–In": 3.17, "Y–In": 3.22}, "neighbours": {"Y": "12 In (4 at 3.22 and 8 at 3.25 Å) [cuboctahedron]", "Zr": "12 In (8 at 3.17 and 4 at 3.22 Å) [cuboctahedron]", "In1": "4 Y at 3.22 Å and 8 In at 3.25 Å [cuboctahedron]", "In2": "8 In at 3.17 Å and 4 Zr at 3.22 Å [cuboctahedron]", "In3": "2 Zr at 3.17 Å, 8 In (2 at 3.17, 4 at 3.22 and 2 at 3.25 Å) and 2 Y at 3.25 Å [cuboctahedron]"}, "lowest_mixture_of_other_formulas": [{"formula": "YIn3", "space_group": "Pm-3m", "share_of_atoms": 0.5, "formation_energy_eV_per_atom": -0.528, "structure_is_from": "the Materials Project"}, {"formula": "ZrIn3", "space_group": "I4/mmm", "share_of_atoms": 0.5, "formation_energy_eV_per_atom": -0.335, "structure_is_from": "the Materials Project"}], "energy_above_that_mixture_meV_per_atom": 19}, "structure": {"cell": {"a": 4.552, "c": 9.045}, "sites": [["Y", "1a", 0, 0, 0], ["Zr", "1b", 0, 0, 0.5], ["In", "1c", 0.5, 0.5, 0], ["In", "1d", 0.5, 0.5, 0.5], ["In", "4i", 0, 0.5, 0.2563]], "relaxed_in": "r²SCAN", "before_relaxation": {"source": "a calculated one from the Alexandria database", "space_group": "P4/mmm", "cell": {"a": 4.573, "c": 9.164}, "sites": [["Y", "1a", 0, 0, 0], ["Zr", "1b", 0, 0, 0.5], ["In", "1c", 0.5, 0.5, 0], ["In", "1d", 0.5, 0.5, 0.5], ["In", "4i", 0, 0.5, 0.2567]]}}, "notes_on_the_results": {"notes": ["The relaxed crystal is itself among the listed phases, one from Alexandria.", "No lower state came from starting with parallel or opposed spins."]}, "run_times": {"relaxation_and_ground_state": ["The learned potential PET-MAD, first guess at the structure, which DFT may not use (8 atoms): 11 s on 4 vCPUs (Intel Xeon).", "r²SCAN single point, 12 runs: from 4 s (8 atoms, 196 k-points, light settings) to 81 s (16 atoms, 96 k-points, spin-polarised, light settings) on 4 vCPUs, summing to 3.6 min.", "r²SCAN relaxation (8 atoms, 192 k-points, 4 steps): 10 s on 4 vCPUs (AMD EPYC 9R45).", "r²SCAN single point with band energies (8 atoms, 216 k-points, bands at 121 k-points): 10 s on 4 vCPUs (Intel Xeon 6975P-C).", "Together these used 17 vCPU-minutes."]}}